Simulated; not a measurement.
{"material": "amorphous Si₇₅H₁₆O₉ at 2.196 g/cm³", "family": "covalent amorphous films", "design": {"base": "Si", "second": "O", "second_percent": 9, "third": "H", "third_percent": 16, "fourth": null, "fourth_percent": 0, "packing": 96}, "nominal_atomic_percent": {"H": 16.0, "O": 9.0, "Si": 75.0}, "method": "One cell of this glass, which learned potentials quenched from the melt and DFT then relaxed. One cell's values scatter about the glass's. Springs hindered gas molecules from forming while it was hot, and O from bonding to C or H. The density is an input. So fast a quench leaves far more dangling bonds than a real film has, and the composition may really crystallise or unmix. VASP then calculated the cells in r²SCAN+rVV10 at one k-point, without spin. A cell counts as relaxed if no force is over 0.15 eV/Å. A learned potential proposes how the ions follow a strain or a field, and directions in which it slides are pinned. That can leave one cell's modulus a fifth too high. The moduli are Voigt's averages, an upper bound. Neighbours are counted within 0.4 Å of the sum of their covalent radii but not across four-membered rings, and their means are over the atoms other than hydrogen. The mean bond length averages each kind of bond's median, and leaves out bonds to hydrogen. The formation energy is from the elements' crystals and molecules, whose runs had their own cutoff and k-meshes, with no correction. The electrons' responses are plain r²SCAN's. The spectrum is of independent electrons on a finer mesh, with the empty bands raised by HSE06's shift. The index is at 633 nm, from ε∞ in a finite field, with that spectrum's dispersion. A defect's absorption can pull a cell's index below √ε∞.", "check_against_measurements": {"summary": "Against measurements on deposited films, at their measured densities, this method's mean error, and its root-mean-square error in a change, were: Young's modulus 15% high and 31% (9 cases, and 4 with no value); index 31% high and 76% (10 cases, and 7 with no value); dielectric constant κ 4% low and 23% (13 cases, and 1 with no value). Over amorphous materials of all sorts, they were 1% high and 2% for 50 bond lengths, and 1% high and 13% for 53 coordination numbers. The index did no better than predicting no change. No formation energy or thermal conductivity was compared.", "properties": {"Young's modulus": {"bar": "missed, with an error in a change of 31%, against a bar of 22% and 143% for predicting no change", "least_change_taken_as_resolved": "37%"}, "dielectric constant κ": {"bar": "missed, with an error in a change of 23%, against a bar of 15% and 40% for predicting no change", "least_change_taken_as_resolved": "27%"}, "mean bond length": {"bar": "missed, with an error in a change of 2.7% among films, against a bar of 2% and 22% for predicting no change", "least_change_taken_as_resolved": "4%"}, "mean coordination number": {"bar": "missed, with an error in a change of 13% (15% among films), against a bar of 10% and 69% for predicting no change", "least_change_taken_as_resolved": "17%"}}, "failed": {"refractive index": "an error in a change of 76%, against a bar of 3.5% and 18% for predicting no change"}}, "atoms_in_the_cell": {"H": 18, "O": 10, "Si": 84}, "density_g_per_cm3": 2.196, "youngs_modulus_gpa": 95.231, "mean_coordination": 3.766, "mean_bond_length_angstrom": 2.27, "formation_energy_ev_per_atom": -0.168, "pressure_gpa": 0.497, "bulk_modulus_gpa": 62.391, "shear_modulus_gpa": 38.227, "hse06_gap_between_levels_at_gamma_ev": 0.376, "failures": ["It gave no response to a field. Its gap in r²SCAN is under 0.25 eV, which is too narrow for a finite field."], "structure_from_the_learned_potential": {"cubic_cell_side_angstrom": 12.426, "positions_angstrom": {"H": [[5.472, 3.51, 8.42], [1.858, 6.258, 5.806], [1.879, 3.186, 6.232], [12.138, 7.017, 5.092], [3.351, 7.288, 7.877], [4.013, 2.35, 7.878], [3.133, 10.102, 11.718], [10.379, 5.997, 7.346], [10.79, 8.06, 6.896], [12.136, 9.228, 0.036], [1.233, 2.689, 10.966], [2.509, 3.732, 9.422], [4.203, 3.668, 6.364], [12.281, 5.35, 6.729], [2.042, 6.037, 0.692], [11.308, 8.892, 9.354], [3.116, 5.875, 10.103], [1.942, 5.421, 7.897]], "O": [[0.988, 10.041, 10.481], [1.103, 8.78, 8.168], [1.158, 0.421, 5.977], [0.566, 7.428, 10.359], [0.553, 11.352, 7.992], [3.002, 8.419, 9.962], [11.295, 3.256, 6.912], [0.543, 1.525, 8.215], [1.847, 10.166, 6.078], [2.831, 0.221, 8.189]], "Si": [[3.939, 2.851, 0.101], [0.643, 9.964, 7.153], [8.528, 3.001, 2.402], [7.536, 7.116, 6.181], [9.66, 6.271, 8.616], [4.196, 2.642, 2.44], [9.217, 7.999, 11.561], [0.206, 1.568, 1.075], [4.581, 10.18, 4.169], [5.749, 12.098, 7.055], [9.534, 4.989, 1.622], [5.058, 1.536, 10.815], [8.968, 5.699, 11.93], [1.408, 8.659, 9.756], [1.259, 8.788, 3.242], [3.151, 7.988, 2.101], [2.748, 9.069, 5.21], [3.873, 7.108, 10.455], [10.486, 5.021, 10.364], [0.267, 5.816, 10.561], [9.503, 11.06, 1.072], [7.383, 5.996, 8.186], [0.842, 5.25, 0.282], [8.129, 12.398, 6.613], [6.155, 6.813, 9.968], [1.357, 4.518, 8.913], [5.631, 9.864, 7.839], [7.018, 8.597, 11.26], [0.479, 5.815, 5.49], [7.067, 12.063, 3.405], [1.583, 3.054, 12.372], [2.978, 4.461, 3.455], [4.254, 6.451, 3.479], [6.66, 3.84, 7.602], [6.122, 8.41, 0.984], [8.616, 5.314, 5.201], [10.921, 9.442, 6.355], [5.152, 12.326, 4.781], [0.061, 10.494, 11.758], [9.109, 0.119, 4.431], [8.264, 2.208, 7.293], [6.034, 5.343, 2.448], [8.158, 6.119, 3.047], [10.47, 11.662, 11.468], [9.822, 8.789, 1.227], [6.303, 3.224, 3.378], [9.876, 3.371, 6.056], [10.575, 11.115, 3.203], [3.141, 3.239, 5.432], [5.137, 4.897, 0.353], [7.16, 2.611, 10.96], [7.532, 9.405, 6.531], [5.565, 11.905, 11.773], [10.106, 9.026, 4.148], [0.613, 4.42, 3.611], [4.263, 1.026, 8.468], [0.603, 11.082, 3.007], [9.258, 10.386, 7.795], [6.932, 9.834, 4.256], [12.314, 2.167, 3.367], [8.767, 11.695, 9.752], [1.245, 11.862, 0.875], [1.272, 0.495, 4.345], [8.011, 8.382, 2.736], [11.756, 5.601, 2.049], [4.502, 9.84, 1.901], [6.866, 4.943, 11.246], [6.394, 4.42, 5.409], [8.702, 1.666, 9.474], [7.349, 12.127, 1.022], [12.155, 2.925, 8.29], [11.545, 7.877, 2.685], [10.692, 1.482, 12.091], [10.682, 2.72, 10.093], [8.395, 1.752, 0.443], [10.042, 2.204, 4.017], [1.323, 0.289, 7.574], [5.362, 6.6, 5.509], [3.507, 11.139, 0.285], [4.259, 7.04, 0.299], [9.883, 8.494, 9.343], [4.119, 8.06, 6.875], [3.438, 1.293, 4.16], [6.596, 10.556, 10.065]]}}, "structure_relaxed_by_dft": {"cubic_cell_side_angstrom": 12.426, "positions_angstrom": {"H": [[5.49, 3.515, 8.497], [1.92, 6.187, 5.786], [1.832, 3.217, 6.224], [12.231, 7.03, 5.031], [3.351, 7.271, 7.931], [4.022, 2.382, 7.883], [3.147, 10.03, 11.761], [10.36, 6.029, 7.31], [10.935, 8.044, 6.923], [12.137, 9.245, 0.058], [1.212, 2.71, 10.962], [2.509, 3.734, 9.393], [4.177, 3.669, 6.334], [12.276, 5.386, 6.719], [2.057, 6.033, 0.713], [11.321, 8.965, 9.359], [3.122, 5.849, 10.147], [1.911, 5.479, 7.898]], "O": [[0.995, 10.033, 10.498], [1.121, 8.802, 8.174], [1.152, 0.422, 5.982], [0.53, 7.429, 10.341], [0.55, 11.383, 8.026], [2.99, 8.394, 9.974], [11.298, 3.272, 6.895], [0.556, 1.559, 8.196], [1.853, 10.216, 6.106], [2.836, 0.245, 8.197]], "Si": [[3.92, 2.858, 0.091], [0.637, 9.997, 7.176], [8.514, 2.981, 2.411], [7.525, 7.134, 6.152], [9.647, 6.285, 8.587], [4.197, 2.631, 2.423], [9.229, 7.985, 11.574], [0.198, 1.558, 1.07], [4.571, 10.153, 4.186], [5.694, 12.099, 7.074], [9.541, 4.972, 1.617], [5.045, 1.534, 10.82], [8.974, 5.679, 11.92], [1.403, 8.656, 9.759], [1.277, 8.791, 3.255], [3.19, 8.009, 2.127], [2.721, 9.102, 5.237], [3.868, 7.093, 10.478], [10.482, 5.02, 10.332], [0.275, 5.812, 10.562], [9.518, 11.052, 1.055], [7.364, 6.027, 8.175], [0.841, 5.269, 0.295], [8.016, 0.053, 6.588], [6.147, 6.802, 9.979], [1.356, 4.542, 8.902], [5.586, 9.859, 7.836], [7.021, 8.59, 11.247], [0.514, 5.801, 5.476], [7.065, 12.022, 3.41], [1.561, 3.071, 12.373], [2.981, 4.457, 3.43], [4.279, 6.439, 3.48], [6.628, 3.864, 7.611], [6.154, 8.427, 0.987], [8.573, 5.305, 5.183], [10.974, 9.421, 6.343], [5.131, 12.312, 4.774], [0.066, 10.505, 11.766], [9.145, 0.058, 4.435], [8.256, 2.269, 7.285], [6.063, 5.334, 2.452], [8.177, 6.139, 3.032], [10.483, 11.676, 11.432], [9.847, 8.786, 1.226], [6.295, 3.208, 3.387], [9.878, 3.403, 6.035], [10.602, 11.039, 3.203], [3.093, 3.236, 5.419], [5.129, 4.897, 0.37], [7.149, 2.599, 10.951], [7.492, 9.412, 6.517], [5.56, 11.893, 11.758], [10.106, 8.96, 4.194], [0.611, 4.395, 3.597], [4.26, 1.056, 8.482], [0.607, 11.069, 3.012], [9.275, 10.276, 7.771], [6.901, 9.786, 4.239], [12.316, 2.145, 3.365], [8.764, 11.688, 9.698], [1.256, 11.859, 0.878], [1.278, 0.479, 4.351], [8.009, 8.391, 2.706], [11.754, 5.603, 2.056], [4.542, 9.875, 1.906], [6.866, 4.938, 11.254], [6.348, 4.412, 5.413], [8.692, 1.655, 9.461], [7.361, 12.106, 1.018], [12.154, 2.946, 8.277], [11.56, 7.88, 2.691], [10.686, 1.496, 12.074], [10.675, 2.726, 10.072], [8.377, 1.752, 0.432], [10.037, 2.172, 4.03], [1.327, 0.306, 7.582], [5.34, 6.602, 5.533], [3.504, 11.125, 0.281], [4.283, 7.065, 0.314], [9.922, 8.484, 9.385], [4.077, 8.039, 6.899], [3.437, 1.298, 4.153], [6.585, 10.538, 10.045]]}}, "run_times": ["melt and quenches on learned NEPs in LAMMPS, and an anneal on PET-MAD-S 1.6, 6 runs (112 atoms): 8,024 to 8,156 s each on 4 vCPUs (AMD EPYC).", "r²SCAN+rVV10 relaxation in VASP, 6 runs (112 atoms): 428 to 1,404 s each on 16 vCPUs (AMD EPYC).", "r²SCAN response to a field in VASP, 3 runs (112 atoms): 1,863 to 3,261 s each on 16 vCPUs (AMD EPYC).", "r²SCAN+rVV10 force constants in VASP, 3 runs (112 atoms): 848 to 1,736 s each on 16 vCPUs (AMD EPYC, Intel Xeon).", "r²SCAN+rVV10 elastic constants in VASP, 6 runs (112 atoms): 836 to 2,418 s each on 16 vCPUs (AMD EPYC, Intel Xeon).", "HSE06 levels in VASP, 4 runs (112 atoms): 172 to 240 s each on 16 vCPUs (AMD EPYC, Intel Xeon).", "r²SCAN optical spectrum in VASP, 4 runs (112 atoms): 813 to 1,679 s each on 16 vCPUs (AMD EPYC).", "r²SCAN response to a field in VASP, with no result: 189 s on 16 vCPUs (AMD EPYC)."]}